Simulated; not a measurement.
{"formula": "Sr2Ag2NpS5", "space_group": "C2/m", "property": "magnetic ordering temperature, exchange couplings and magnons", "method": {"name": "r²SCAN fit to collinear orders' energies, with a classical Monte Carlo", "program": "The DFT code and UppASD 6.0.2", "known_error": "Our tests had too few crystals with such spins to give its error."}, "notes": ["These values belong to the calculated collinear order, which may well not be the real one, and another order would have others.", "The couplings are from the energies of collinear orders, with the relaxed crystal held. 14 runs were made, in cells of up to 40 atoms. The k-meshes have 24 to 60 points.", "The Curie–Weiss temperature is much rougher than an ordering temperature, and can have the wrong sign where couplings compete.", "With the same couplings, quantum spins S would have mean-field and Curie–Weiss temperatures (S + 1)/S times as large as these classical ones.", "The remaining notes are on the crystal's structure and ground state.", "A partly filled 5f shell has several states in r²SCAN, and a calculation can end in one that is up to 0.1 eV per atom above the lowest, with another gap and another ranking of the magnetic orders.", "The ground state's moments on neptunium are the spins alone, without the orbital moments that spin–orbit coupling brings. The real moments on neptunium, and their order, may be quite different, or they may vanish.", "r²SCAN puts the filled 5f levels of neptunium too high and the empty ones too low, so the real gap may be much wider than r²SCAN's.", "r²SCAN can choose the wrong magnetic order, or give one to a crystal that really has none."], "caution": "Some of these results are doubtful; see the notes after them.", "structure": {"cell": {"a": 13.59, "b": 4.064, "c": 9.982, "beta": 120.72}, "sites": [["Ag", "4i", 0.407, 0, 0.6629], ["Sr", "4i", 0.1616, 0, 0.7298], ["Np", "2a", 0, 0, 0], ["S", "2d", 0, 0.5, 0.5], ["S", "4i", 0.1808, 0, 0.2871], ["S", "4i", 0.3901, 0, 0.063]], "relaxed_in": "r²SCAN", "starting_structure": "a calculated one, made by putting other elements into a structure from the Materials Project or the Crystallography Open Database and relaxing it with the learned potential PET-OMat"}, "values": {"neel_temperature_K": null}, "ground_state": {"method": "r²SCAN", "program": "dft", "energy_above_hull_meV_per_atom": 0, "magnetic_order": "antiferromagnetic", "kind_of_order_is_decided_in_this_method": false}, "notes_on_the_results": {"notes": ["The fit is too poor for any of the figures below to be given as a value. Such a misfit comes from couplings of more than two spins, from orbitals that are filled differently in different orders, or from longer couplings than could be fitted.", "They are fitted to E = −Σ J e·e over pairs of unit vectors, so a positive J favours parallel spins. There are 4 couplings, out to 9.0 Å, which take in those of longer bonds. Of the couplings, 3 are too small to tell from none, and taken as none. The fit misses the energies by 0.22 meV per spin, where those energies span 3.3 meV per spin. The spins are Np 3.0 μB, by the orders' net moments. Spin–orbit coupling is left out, and the functional describes the f moments of Np badly, so what follows may be far from the truth.", "The chief couplings in meV, each with the first atom's number of such neighbours: Np–Np +1.48 (2 at 4.06 Å).", "All of one atom's couplings add up to: Np +2.96 meV.", "In the model this order is stable against every small turn, so no spiral, canting or other order lies lower.", "In a classical Monte Carlo (UppASD) it orders at 0.24 K, against 11 K in mean field. Its couplings of over a twentieth of the strongest join the spins only into chains. The Monte Carlo's figure then rests on what little holds the order together, and on the shape of the sample that was simulated, so it isn't given as a value. Whether and where the real crystal orders would also depend on quantum fluctuations and on the anisotropy, which is left out. The Curie–Weiss temperature is +11 K for these classical spins.", "Magnons, by UppASD's linear spin-wave theory without anisotropy: their band is 4.0 meV wide, and a softer mode lies below the long waves, so no speed is given for them.", "The remaining notes are on the crystal's structure and ground state.", "The magnetic order is undecided, since the lowest states are too close to rank with confidence.", "The gap depends on the order: in r²SCAN and on the same k-points, another state, with a net moment of 3.0 μB per formula unit, has a gap that is 0.08 eV narrower."]}, "run_times": {"this_property": ["r²SCAN single point, 14 runs (spin-polarised): from 21 s (20 atoms, 60 k-points) to 5.0 min (40 atoms, 24 k-points) on 16 vCPUs, summing to 19 min.", "UppASD, classical Heisenberg Monte Carlo temperature scan with the model's ground state and spin waves (2 spins and 2 couplings per cell, supercells of some thousands of spins): 21 s on 16 vCPUs (Intel Xeon).", "Together these used 5.2 vCPU-hours."]}}